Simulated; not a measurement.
{"step": "Mo(PhMe)* + O* → Mo(cyclo[C(CH2)CHCHCHCHCH])* + OH*", "abbreviations": {"PhMe": "toluene, C7H8"}, "face": "Mo(110)", "about": "Part of a network of reactions for the thermal atomic layer deposition of Mo on itself. The slab was cut from the crystal at rev-vdW-DF2's lattice (a = 3.149 Å), and is 6.7 Å thick, with its lowest 50% of atoms held. In rev-vdW-DF2's tests of this slab with Cl, CO and an adatom, a finer k-mesh than the energies' moved an energy of adsorption by up to 0.03 eV (1.5%), a wider cell (where the site was the same) by 0.02 eV (0.8%), and more held layers by 0.02 eV (0.9%), where the percentages are of those energies' mean size. ", "method": "Plane-wave PAW DFT in our DFT code. rev-vdW-DF2 made the structures and vibrations, from starts that learned potentials proposed, and r²SCAN+rVV10, optB88-vdW and RPBE are single points on those structures. optB88-vdW is close kin to rev-vdW-DF2, so their agreement shows little, and RPBE has no dispersion, so it binds large fragments too weakly. A star marks what is adsorbed. Each fragment is alone in its cell on a clean face, where a film that grows is crowded and rough. Energies are electronic, with no zero-point energy unless they say so. The slab is Mo64, with its lowest 32 atoms held, in a cell of 1.12 nm² by 25 Å, with a dipole correction. Its k-mesh is 2×2 shifted for structures and 3×3 for energies, which are extrapolated from a Gaussian smearing of 0.2 eV. Each energy had a search for lower electronic states. rev-vdW-DF2's also tested for a magnet, and the other methods have spin only where it found one. Wavenumbers are with the slab held still, so by the reduced mass the stretch of a bond to one of its atoms is too low, by up to about half where that atom is much the lighter. Reactants and products are each at their lowest found, and apart, from runs that aren't among those timed here. Atoms count as bonded within 1.22 times the sum of their covalent radii plus 0.1 Å, and hollows of different stacking aren't told apart.", "search": "The learned potential PET-MAD began 18 scans and 40 guesses with the bonds half made, and refined the lowest, which it also tried at 24 other places. Another learned potential climbed from 32 copies of the lowest tops. A second search began from a low pose of Mo(PhMe)* that DFT had relaxed. DFT tried 1 of the lowest paths, and a lower one may exist. Moves between sites and conformers are taken to be faster than the step. One calculator jumped between all these structures, which is the likely cause of any warning on its trajectory's energy.", "known_errors": ["Against 15 barriers of small molecules on Ru, Rh, Ir and NiAl, derived from measurements (three are those of functionals that match molecular beams, one of them RPBE), the mean absolute error was 0.41 eV (46% of the mean size) in rev-vdW-DF2, 0.50 (55%) in r²SCAN+rVV10, 0.35 (39%) in optB88-vdW and 0.16 (18%) in RPBE. On average rev-vdW-DF2 put the 7 from the gas 0.56 eV (77%) too low, the 5 splittings on the surface 0.29 eV (31%) too low and the 3 recombinations 0.28 eV (22%) too high. In rev-vdW-DF2, 29 differences between them of over 0.2 eV (0.87 on average) were 58% off, and 86% had the right sign. So rev-vdW-DF2 missed our pass mark (0.2 eV and 25%, with differences under 50% off and 85% right in sign). RPBE met it. Trends between faces are barely tested. No measured case had a halogen, a precursor or a large ligand, or was on Mo or a silicide.", "In all 26 whole reactions that were checked against tabulated enthalpies (of metal halides, carbonyls and RuO₄), all four methods put the way from the gaseous precursor to the film too far uphill, by a mean 1.6 to 1.9 eV a molecule (47% to 57% of the mean size). Their spread doesn't show this error, and how it's shared among the steps is unknown.", "A random 162 steps were searched again on PET-MAD alone, about three times as hard and from another seed. In rev-vdW-DF2 its top was over 0.1 eV lower (about 14% of a typical barrier) in 24, and that much higher in 11. Only 10 of the lower ones were converged saddles that lead to the products, and those were at most 0.5 eV lower.", "As a test of the program alone, VASP made r²SCAN+rVV10 single points on the same structures for 1099 steps of smaller fragments without spin. Its barriers differed from our DFT code's by a mean 0.004 eV (0.6% of their mean size), and by at most 0.03."], "outcome": "The top is a saddle that was converged on DFT's forces, with a negative curvature along its mode. DFT relaxations from its two sides gave the structures before and after it. Those could stop at 0.05 eV/Å, so either may be a shelf and no true minimum.", "top_above_the_reactants_eV": {"rev-vdW-DF2": 2.01, "r²SCAN+rVV10": 2.04, "optB88-vdW": 2.01, "RPBE": 1.91, "range": "0.13 eV, 7% of their mean size (0.03 eV without RPBE)"}, "reaction_energy_eV": {"rev-vdW-DF2": 0.37, "r²SCAN+rVV10": 0.29, "optB88-vdW": 0.47, "RPBE": 0.53, "range": "0.24 eV, 58% of their mean size (0.18 eV without RPBE)", "signs": "agree"}, "rates": {"about": "By transition-state theory, at kT/h over the highest in free energy of the top and the two sides, with no tunnelling, diffusion or count of equivalent paths. Where two fragments meet, a constant is per site, and is to be multiplied by both coverages. The adsorbate's atoms vibrate harmonically on a rigid slab, with imaginary modes and those under 50 cm⁻¹ raised to that, which understates the entropy of what is loosely bound.", "°C": [200, 300, 400], "forward": {"rev-vdW-DF2_zero_point_change_to_the_top_eV": -0.11, "rev-vdW-DF2_prefactor_over_the_top_at_300_°C_per_s": "3.4e+12", "log10_rate_constant_per_s": {"rev-vdW-DF2": [-7.7, -4.2, -1.7], "r²SCAN+rVV10": [-8.1, -4.5, -1.9], "optB88-vdW": [-7.8, -4.2, -1.7], "RPBE": [-6.7, -3.3, -0.9], "range": [1.4, 1.2, 1.0], "range_without_RPBE": [0.4, 0.3, 0.2]}}, "backward": {"rev-vdW-DF2_zero_point_change_to_the_top_eV": -0.09, "rev-vdW-DF2_prefactor_over_the_top_at_300_°C_per_s": "7.9e+12", "log10_rate_constant_per_s": {"rev-vdW-DF2": [-3.6, -0.7, 1.4], "r²SCAN+rVV10": [-4.8, -1.7, 0.5], "optB88-vdW": [-2.6, 0.1, 2.0], "RPBE": [-0.8, 1.6, 3.3], "range": [4.0, 3.3, 2.8], "range_without_RPBE": [2.2, 1.8, 1.5]}}}, "in_rev-vdW-DF2": {"apart": {"Mo(PhMe)*": "Mo to 4 Mo; C to 1 Mo (×4); C to 2 Mo (×2)", "O*": "O to 3 Mo", "Mo(cyclo[C(CH2)CHCHCHCHCH])*": "Mo to 4 Mo; C to 2 Mo (×4); C to 1 Mo (×3)", "OH*": "O to 3 Mo"}, "along_the_path": {"before": {"eV_against_the_top_on_the_structures_mesh": -1.22, "parting_C2–H5_Å": 1.1, "forming_H5–O17_Å": 2.5, "bonded": "Mo to 4 Mo; C to 2 Mo (×2); H to 1 Mo; O to 3 Mo"}, "top": {"eV_against_the_top_on_the_structures_mesh": 0.0, "parting_C2–H5_Å": 1.49, "forming_H5–O17_Å": 1.15, "bonded": "Mo to 4 Mo; C to 1 Mo; H to 1 Mo (×3); C to 2 Mo (×2); O to 3 Mo"}, "after": {"eV_against_the_top_on_the_structures_mesh": -0.54, "parting_C2–H5_Å": 3.56, "forming_H5–O17_Å": 0.97, "bonded": "Mo to 4 Mo; C to 1 Mo; C to 2 Mo (×2); H to 1 Mo; O to 3 Mo"}}, "at_the_top": {"bonds_to_the_slab_Å": {"Mo1–Mo(s)": [2.46, 2.47, 2.74, 2.89], "C2–Mo(s)": [2.6], "H5–Mo(s)": [2.11], "C7–Mo(s)": [2.26, 2.44], "H8–Mo(s)": [2.11], "C9–Mo(s)": [2.25, 2.48], "H10–Mo(s)": [2.13], "O17–Mo(s)": [2.06, 2.08, 2.33]}, "own_bonds_Å": {"C2–C6": 1.46, "C6–C7": 1.46, "C7–C9": 1.47, "Mo1–C11": 2.64, "C9–C11": 1.46, "Mo1–C13": 2.29, "C11–C13": 1.4, "Mo1–C15": 2.36, "C6–C15": 1.42, "C13–C15": 1.44, "H5–O17": 1.15}, "bader_charge_e": -1.57, "bader_charges_e": {"Mo1": 0.26, "C2": -0.31, "C6": -0.02, "C7": -0.28, "C9": -0.27, "C11": -0.09, "C13": -0.15, "C15": -0.15, "O17": -1.15}, "work_function_eV": {"clean": 4.84, "with_it": 3.92}, "d_band_centre_of_the_bonded_atoms_when_clean_eV": -0.21, "largest_move_of_a_slab_atom_Å": 0.2, "wavenumbers_cm-1": "1008i 92 101 139 153 183 190 197 208 295 332 344 350 374 459 468 517 557 573 580 633 721 771 777 851 868 889 946 965 972 1019 1053 1080 1107 1125 1154 1218 1280 1330 1360 1398 1427 1447 1544 2525 2555 2911 2982 3035 3063 3076", "structure_Å": "Mo1 0.00 0.00 1.87; C2 3.72 1.00 2.69; H3 4.76 0.63 2.72; H4 3.57 1.71 3.52; H5 3.79 2.31 1.98; C6 2.75 -0.09 2.76; C7 3.09 -1.32 2.04; H8 4.19 -1.60 2.09; C9 2.17 -2.46 2.05; H10 2.66 -3.48 2.14; C11 0.93 -2.29 2.80; H12 0.23 -3.13 2.84; C13 0.73 -1.20 3.67; H14 -0.08 -1.24 4.40; C15 1.61 -0.06 3.60; H16 1.48 0.77 4.29; O17 3.92 3.28 1.38; Mo(s) 1.78 -1.25 0.20; Mo(s) 0.85 1.38 0.01; Mo(s) -1.02 -1.27 0.01; Mo(s) -1.87 1.32 0.10; Mo(s) 3.58 1.34 0.13; Mo(s) 4.48 -1.26 0.03; Mo(s) 2.67 -3.81 0.04; Mo(s) 2.54 3.99 0.02; Mo(s) 5.42 3.87 0.07"}}, "doubts": ["Some of these results are doubtful; see the notes after them."], "notes_on_the_results": {"doubts": ["Mo(PhMe)* has a ring that lies on the slab, and holds its Mo by only one carbon, so it's well on the way to splitting.", "Mo(cyclo[C(CH2)CHCHCHCHCH])* has a ring that lies on the slab, and holds its Mo by only one carbon, so it's well on the way to splitting."]}, "run_times": ["a search for a fragment's poses with the learned potential PET-MAD (80 atoms): 524 s on 16 vCPUs (AMD EPYC).", "a search for a step's saddles with the learned potential PET-MAD, 2 runs (81 atoms): 553 to 1,545 s each on 16 vCPUs (AMD EPYC, Intel Xeon).", "rev-vdW-DF2 search for a saddle and its ends in our DFT code, with the learned potential PET-MAD choosing the steps, 2 runs (81 atoms): 670 to 953 s each on 16 vCPUs (AMD EPYC).", "rev-vdW-DF2 relaxation of a slab in our DFT code (64 atoms): 29 s on 16 vCPUs (AMD EPYC).", "rev-vdW-DF2 single point on a slab in our DFT code, with a search for lower electronic states, 3 runs (64 to 81 atoms): 20 to 1,324 s each on 16 vCPUs (AMD EPYC, Intel Xeon).", "r²SCAN+rVV10 single point on a slab in our DFT code, with a search for lower electronic states, 2 runs (64 to 81 atoms): 166 to 251 s each on 16 vCPUs (AMD EPYC, Intel Xeon).", "optB88-vdW single point on a slab in our DFT code, with a search for lower electronic states, 2 runs (64 to 81 atoms): 41 to 75 s each on 16 vCPUs (AMD EPYC).", "RPBE single point on a slab in our DFT code, with a search for lower electronic states, 2 runs (64 to 81 atoms): 45 to 55 s each on 16 vCPUs (AMD EPYC).", "searches for saddles and their ends with a learned potential, and not DFT (81 atoms): 6 s on one shared H100.", "rev-vdW-DF2 force constants of an adsorbate by finite differences in our DFT code, 3 runs (81 atoms): 847 to 2,131 s each on 16 vCPUs (Intel Xeon)."]}